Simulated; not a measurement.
{"formula": "SrInGaF6", "space_group": "P312", "property": "Bader charges", "method": {"name": "r²SCAN, with Bader's analysis of the density", "program": "our DFT code", "known_error": "In our tests on over 100 crystals, our DFT code's and VASP's mean charges of an element differed by 0.01 e in the median, and by about 0.3 e at most, in perchlorates, where our DFT code's match a calculation with all the electrons."}, "notes": ["A Bader charge is not an oxidation state: in a salt it's usually smaller, and in an alloy it also counts how the atoms share the space.", "Our own script averages the atoms' charges, and gives any maximum of the density on a bond between two like atoms of a non-metal or metalloid to those atoms.", "The remaining notes are on the crystal's structure and ground state.", "The gap of a halide in r²SCAN is typically 25 to 35% too narrow, by our tests."], "values": {"mean_charges_e": {"Sr": 1.73, "In": 0.97, "Ga": 2.18, "F": -0.81}, "mean_basin_volumes_Å3": {"Sr": 18.0, "In": 31.4, "Ga": 6.5, "F": 17.1}}, "structure": {"cell": {"a": 5.924, "c": 5.395}, "sites": [["Sr", "1a", 0, 0, 0], ["In", "1d", "1/3", "2/3", 0.5], ["Ga", "1e", "2/3", "1/3", 0], ["F", "6l", 0.3961, 0.0721, 0.8014]], "relaxed_in": "r²SCAN", "starting_structure": "a calculated one from the Alexandria database"}, "ground_state": {"method": "r²SCAN", "program": "our DFT code", "energy_above_hull_meV_per_atom": 114, "magnetic_order": "none"}, "notes_on_the_results": {"notes": ["The basins leave out 3% of the cell, where the density is under 0.001 electrons per bohr³."]}, "run_times": {"this_property": ["Our DFT code, r²SCAN single point with Bader charges (9 atoms, 7×7×7 k-mesh): 14 s on 4 vCPUs (AMD EPYC)."]}}